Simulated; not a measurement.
{"formula": "K3P", "space_group": "P6_3/mmc", "property": "refractive index and optical absorption", "method": {"name": "r²SCAN+rVV10 by independent particles, moved to HSE06's gap, without excitons, local fields, phonons or spin–orbit coupling", "program": "dft", "known_error": "In our tests on 54 crystals with direct gaps over 1.2 eV, it missed the refractive index measured below the gap by 3% on average, while Abbe numbers were about a quarter too high, and absorption near the edge was often only half the measured."}, "caution": "The crystal's structure or ground state is in some doubt; see the notes after the results.", "structure": {"cell": {"a": 5.636, "c": 9.96}, "sites": [["K", "2b", 0, 0, 0.25], ["K", "4f", "1/3", "2/3", 0.5814], ["P", "2c", "1/3", "2/3", 0.25]], "relaxed_in": "r²SCAN+rVV10", "starting_structure": "a calculated one from the Materials Project"}, "values": {"refractive_index_at_long_wavelengths": 2.45, "electronic_permittivity": 6.01, "refractive_index_at_589_nm": 2.92, "refractive_index_at_589_nm_by_polarisation": {"across c": 2.88, "along c": 2.99}, "birefringence_at_long_wavelengths": 0.17, "birefringence_at_589_nm": 0.106, "abbe_number": null, "onset_of_direct_absorption_at_1_per_μm_eV": 1.02, "onset_above_band_gap_eV": 0.14, "onset_of_direct_absorption_at_10_per_μm_eV": 1.93, "direct_absorption_at_589_nm_per_μm": 12, "efficiency_of_an_ideal_solar_cell_0.5_μm_thick_by_direct_absorption_percent": 25.9}, "ground_state": {"method": "r²SCAN+rVV10", "program": "dft", "energy_above_hull_meV_per_atom": 0, "magnetic_order": "none"}, "notes_on_the_results": {"notes": ["Every transition is moved up by 0.26 eV, which makes the least direct gap 0.95 eV, as in HSE06. The band gap in HSE06 is 0.88 eV, and without phonons nothing is absorbed between the two.", "The transition across r²SCAN+rVV10's least direct gap, at Γ, is allowed: its Kane energy 2|p|²/m is 1.33 eV, as a mean over polarisations (0.00 across c and 4.0 along c). That is summed over the 3 transitions within about 0.03 eV of the lowest.", "Some polarisation reaches 1 per μm at 0.96 eV, and at 1.13 eV all of them do, a spread of 0.17 eV. By axis, it is first reached at 1.13 eV across c and 0.96 eV along c.", "Up to 8 eV, the mean ε₂, smoothed, has peaks of 7.4 at 2.3 eV, 5.4 at 3.1 eV, 6.3 at 4.3 eV and 2.4 at 7.5 eV.", "Light of 589 nm lies above the direct gap, so the index there is the real part of a complex one, which we haven't tested and which can change fast with the wavelength. The mean index doesn't rise from 656 nm to 486, where it is 2.73 and 2.07, so it has no Abbe number.", "Sunlight (AM1.5G) offers 52.1 mA/cm² above the band gap of 0.88 eV, of which a film 500 nm thick on a mirror, with no reflection at its front, absorbs 47.5 by direct transitions. With only the radiative loss of a perfect absorber with that gap, a film's efficiency would be 25.9%.", "The onsets share the error of HSE06's gap. In our tests on 27 semiconductors to which it gave under 1 eV, HSE06 missed the measured gap by 0.2 eV on average.", "The remaining notes are on the crystal's structure and ground state.", "At its size, the gap in r²SCAN+rVV10 is typically 20 to 40% too narrow, by our tests, and can be under half the real one."]}, "run_times": {"this_property": ["HSE06 single point with band energies (8 atoms, 75 k-points, bands at 6 k-points): 17 s on 16 vCPUs (AMD EPYC).", "r²SCAN+rVV10 single point with independent-particle optics, 2 runs (8 atoms, 196 k-points): 12 s (1 k-point for the optics, 14 empty bands) and 90 s (48 empty bands) on 4 vCPUs (AMD EPYC).", "Together these used 11 vCPU-minutes."]}}